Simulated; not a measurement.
{"formula": "MnSeO4·H2O", "space_group": "C2/c", "property": "lattice thermal conductivity", "of": {"temperature_K": 300}, "method": {"name": "the phonons' Boltzmann equation with three-phonon, four-phonon and isotope scattering but none by spins, and wave-like tunnelling between branches, on forces from r²SCAN+U", "program": "The DFT code, and phono3py 4.13, with our own scripts for the force constants, the four-phonon rates and the isotopes' scattering", "known_error": "In our test of r²SCAN near 300 K on 44 crystals that are bonded in three dimensions, it lay typically 13% above single crystals' measured values and 50% above polycrystals', and one in ten was off by a factor of 2. None of those was a metal or a magnet, or held hydrogen. Our first tests had four-phonon rates from the quartic constants alone. With this record's method, on r²SCAN's or r²SCAN+rVV10's forces from the DFT code, 68 crystals' conductivities near 300 K lay a median of 12% above their measured values, and missed them by a factor of 1.3 on average. Most of those have no molecular ion."}, "notes": ["The crystal is taken as perfectly ordered, and any mixing of its elements on one kind of site, as in a solid solution, would usually lower the conductivity, and greatly if their masses differ widely.", "The conductivity is a mean over directions, for the perfect lattice as it is at 0 K, whether or not that survives to this temperature.", "The force constants were fitted to the forces in 40 randomly displaced supercells, with Born charges found by perturbation theory with PBEsol+U, on the crystal as relaxed in that, with a U of 3.9 eV on Mn.", "The forces are those of the antiferromagnetic state that was calculated, at 0 K. Heat that the spins carry is left out, and so is their scattering of phonons. That scattering would lower the lattice's part, above all where the spins are disordered. In our test at 300 K, MnF₂, MnO and MnTe, and NiO and Fe₂O₃ with a U, came out at 0.7 to 1.4 times their measured conductivities, but Cr₂O₃ at 3.4 times.", "The strongest bonds set the cubic forces' share, which says little of a loosely held atom.", "The carriers' medians are weighted by the heat that each mode carries, and that of the free path needn't be the product of the other two. These medians follow whichever modes still carry the heat, so more scattering can raise them.", "Branches are counted from the lowest at each wavevector.", "The phonons' mesh has 350 wavevectors, and a listed mode's share of the heat is that of all its equivalent wavevectors together. The modes nearest Γ also stand for the longer waves that the mesh misses, so their shares, and those of the lowest frequencies, depend on the mesh.", "Tunnelling between branches is in the conductivity, and is left out of the shares of the heat and of the medians.", "Hydrogen's zero-point motion is large, and its effect on the force constants is left out. In our test, r²SCAN gave LiH 1.5 times its measured conductivity, and NaH 3 times a pressed pellet's.", "An element's sites are numbered in the order in which the structure lists them.", "The heat capacity and the diffusivity too are the vibrations' alone.", "Wavevectors q are in the reciprocal axes of the conventional cell.", "The remaining notes are on the crystal's structure and ground state.", "In our tests on oxides of divalent Mn or Ni, the gap in r²SCAN with a U was mostly too narrow, by up to 1.8 eV.", "r²SCAN+U can choose the wrong magnetic order, or give one to a crystal that really has none."], "structure": {"cell": {"a": 7.106, "b": 8.265, "c": 7.884, "beta": 116.13}, "sites": [["Mn", "4c", 0.25, 0.25, 0], ["H", "8f", 0.0834, 0.0411, 0.7076], ["Se", "4e", 0, 0.4137, 0.25], ["O", "4e", 0, 0.8886, 0.25], ["O", "8f", 0.0119, 0.3017, 0.0836], ["O", "8f", 0.2109, 0.4695, 0.8408]], "relaxed_in": "r²SCAN+U (U = 1.7 eV on Mn)", "starting_structure": "a calculated one from the Materials Project"}, "values": {"conductivity_W_per_m_K": 2.4, "conductivity_by_axis_W_per_m_K": {"a": 2.9, "b": 2.4, "c": 2.6}, "principal_conductivities_W_per_m_K": [1.7, 2.4, 3.2], "isotopically_pure_conductivity_W_per_m_K": 2.4, "conductivity_in_100_nm_grains_W_per_m_K": 2.1, "conductivity_by_axis_within_one_100_nm_grain_W_per_m_K": {"a": 2.5, "b": 2.1, "c": 2.2}, "frequency_below_which_heat_is_carried_in_100_nm_grains_cm-1": {"50%": 60, "90%": 196}, "percent_of_heat_by_the_lowest_three_branches_in_100_nm_grains": 62, "lattice_thermal_diffusivity_mm2_per_s": 1.1, "isochoric_heat_capacity_MJ_per_m3_K": 2.27, "heat_carriers": {"median_free_path_nm": 11, "median_speed_km_per_s": 2.2, "median_lifetime_ps": 5.4, "percent_of_heat_capacity_that_carries_half_the_heat": 1.8}, "frequency_below_which_heat_is_carried_cm-1": {"50%": 52, "90%": 173}, "percent_of_heat_by_frequency_cm-1": {"0 to 25": 11, "25 to 50": 35, "50 to 75": 22, "75 to 100": 10, "100 to 125": 5, "125 to 150": 4, "150 to 175": 2, "175 to 200": 2, "200 to 225": 2, "225 to 250": 2, "over 250": 5}, "percent_of_heat_by_branch": {"1": 22, "2": 25, "3": 20, "4": 7, "5": 3, "6": 2, "7 to 54": 20}, "modes_that_carry_the_most_heat": [{"branch": 3, "at": "q = (0, 0, 1/5)", "equivalent_wavevectors": 2, "frequency_cm-1": 37, "speed_km_per_s": 4.1, "lifetime_ps": 18, "percent_of_heat": 3.2}, {"branch": 3, "at": "q = (0, 1/5, 0)", "equivalent_wavevectors": 2, "frequency_cm-1": 33, "speed_km_per_s": 4.0, "lifetime_ps": 16, "percent_of_heat": 2.7}, {"branch": 3, "at": "q = (1/7, 0, 0)", "equivalent_wavevectors": 2, "frequency_cm-1": 34, "speed_km_per_s": 5.0, "lifetime_ps": 12, "percent_of_heat": 2.6}, {"branch": 3, "at": "q = (1/7, 0, −1/5)", "equivalent_wavevectors": 2, "frequency_cm-1": 52, "speed_km_per_s": 5.5, "lifetime_ps": 6.6, "percent_of_heat": 2.1}, {"branch": 2, "at": "q = (1/7, 0, 0)", "equivalent_wavevectors": 2, "frequency_cm-1": 21, "speed_km_per_s": 2.7, "lifetime_ps": 31, "percent_of_heat": 2.0}, {"branch": 2, "at": "q = (1/7, 1/5, 0)", "equivalent_wavevectors": 4, "frequency_cm-1": 30, "speed_km_per_s": 2.9, "lifetime_ps": 12, "percent_of_heat": 1.7}, {"branch": 2, "at": "q = (0, 1/5, 0)", "equivalent_wavevectors": 2, "frequency_cm-1": 20, "speed_km_per_s": 2.4, "lifetime_ps": 26, "percent_of_heat": 1.6}, {"branch": 2, "at": "q = (0, 1/5, 1/5)", "equivalent_wavevectors": 4, "frequency_cm-1": 32, "speed_km_per_s": 3.2, "lifetime_ps": 8.2, "percent_of_heat": 1.5}], "heat_capacity_weighted_anharmonic_linewidth_percent_of_frequency": 3.3, "cubic_forces_at_classical_thermal_displacements_percent_of_harmonic": 18, "four_phonon_percent_of_heat_carrying_phonons_scattering": 15, "tunnelling_percent_of_conductivity": 15}, "ground_state": {"method": "r²SCAN+U", "program": "dft", "energy_above_hull_meV_per_atom": 22, "magnetic_order": "antiferromagnetic"}, "notes_on_the_results": {"notes": ["The isotopes' scattering is by Tamura's formula, with each atom's density of modes from our own sum over 18,518 wavevectors, in place of phono3py's widths.", "The four-phonon rates are our own sum of the golden rule. Beside the quartic constants, their amplitude has the cubic ones in second order, which cancel much of the quartic term where stiff bonds swing.", "Resonances, which the three-phonon rates already count, are subtracted from the four-phonon ones, and a rate that then falls below zero is set to zero.", "The direction of the lowest principal value lies 24° from the normal to a and b.", "The conductivity would be 17% higher without four-phonon scattering, and unchanged in the relaxation-time approximation.", "Our own correction for the longest sound waves, which phono3py's mesh samples poorly, gives 11% of the conductivity.", "The grains' walls are taken to scatter every phonon. The conductivity in grains includes 0.37 W/(m K) of tunnelling, which was calculated again with the walls' scattering added to the modes' widths. The values by axis within one grain include tunnelling.", "Tunnelling isn't calculated again for the mean values without four-phonon scattering and with one isotope of each element, but is held at 0.37 W/(m K).", "By the fitted force constants, the lowest optical mode at Γ is 44 cm⁻¹, with 77% of its kinetic energy on O (60% on O2 and 14% on O3) and 22% on Se; and the lowest mode of the waves that double the cell, at q = (1/2, 1/2, 1/2), is 38 cm⁻¹, with 42% of its kinetic energy on Se, 41% on O (26% on O2 and 14% on O3) and 16% on Mn. Under 40 cm⁻¹ the fit can be off by tens of cm⁻¹, and can hide a weak instability. A mode can be low because its atoms are heavy, so these shares needn't show which atom is held most loosely.", "A separate calculation of its harmonic spectrum, by frozen waves, found no imaginary mode at its own wavevectors."]}, "run_times": {"this_property": ["Drawing of randomly displaced supercells: 3 s on 4 vCPUs (AMD EPYC).", "r²SCAN+U single point, 44 runs (spin-polarised): from 17 s (108 atoms, 4 k-points) to 99 s (180 atoms, 6 k-points) on 16 vCPUs, summing to 33 min.", "PBEsol+U single point (36 atoms, 24 k-points, spin-polarised): 22 s on 4 vCPUs (AMD EPYC).", "PBEsol+U single point (36 atoms, 120 k-points, spin-polarised): 20 s on 16 vCPUs (AMD EPYC).", "PBEsol+U relaxation (36 atoms, 24 k-points, spin-polarised, 8 steps): 16 s on 16 vCPUs (AMD EPYC).", "PBEsol+U single point with band energies, 2 runs (36 atoms, 120 k-points, spin-polarised): 23 s (bands at 10 k-points) and 41 s (bands at 71 k-points) on 16 vCPUs (AMD EPYC).", "PBEsol+U DFPT permittivity and Born charges with their ground state (36 atoms, 40 k-points, further k-points of its own for the field's response, spin-polarised): 60 s on 16 vCPUs (AMD EPYC).", "phono3py and our own script, phonon Boltzmann transport with three-phonon scattering and randomly sampled four-phonon processes, after a fit of force constants to given forces (18 atoms, 350 three-phonon q-points): 30 min on 16 vCPUs (Intel Xeon).", "Together these used 17 vCPU-hours."]}}